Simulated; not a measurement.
{"formula": "CaMg4Ag2", "space_group": "Cmmm", "property": "relaxed structure and formation energy", "method": {"name": "r²SCAN", "program": "dft", "known_error": "On alloys and other crystals with few anions or none in our tests, it missed measured formation enthalpies by 0.05 eV per atom and volumes by 1.5% on average. Its competing phases and elements may have used any of our builds. Put on one zero, their energies agreed within 0.13 meV per atom in nine of ten, but about one magnetic run in fifty ended in another state."}, "notes": ["A learned potential took the relaxation's first steps, and DFT finished it. No distortion of lower symmetry was looked for, except any that an order of spins or orbitals brings, so the crystal may be unstable against one.", "The hull is built from a list of measured and predicted phases of these elements, in the same method. Most of those were relaxed by a learned potential and then loosely by DFT, which in a few left the potential's cell as it was.", "In our tests the cohesive energies of 22 transition metals missed by 0.4 eV per atom on average, and a compound carries its elements' errors in proportion.", "The states at the Fermi level are averaged over about 0.1 eV.", "A label such as Mg1 counts that element's sites, in the structure's order.", "The formation energy is relative to fcc Ca, hcp Mg and fcc Ag."], "structure": {"cell": {"a": 4.351, "b": 16.89, "c": 4.407}, "sites": [["Ca", "2a", 0, 0, 0], ["Mg", "4i", 0, 0.3205, 0], ["Mg", "4j", 0, 0.1808, 0.5], ["Ag", "4j", 0, 0.4202, 0.5]], "relaxed_in": "r²SCAN", "before_relaxation": {"source": "a calculated one from the Alexandria database", "space_group": "Cmmm", "cell": {"a": 4.467, "b": 16.94, "c": 4.368}, "sites": [["Ca", "2a", 0, 0, 0], ["Mg", "4i", 0, 0.3172, 0], ["Mg", "4j", 0, 0.1801, 0.5], ["Ag", "4j", 0, 0.4193, 0.5]]}}, "values": {"formation_energy_eV_per_atom": -0.138, "energy_above_hull_meV_per_atom": 53, "cohesive_energy_eV_per_atom": 2.23, "band_gap_eV": 0.0, "states_at_fermi_level_per_eV_per_atom": 0.44, "unenhanced_sommerfeld_coefficient_mJ_per_K2_per_mol_of_atoms": 1.03, "density_g_per_cm3": 3.62, "volume_Å3_per_atom": 23.13, "magnetic_order": "none", "dimensions_of_bonding": 3, "is_polar": false, "nearest_neighbours_Å": {"Ag–Ag": 2.69, "Mg–Ag": 2.77, "Ca–Ag": 3.38}, "neighbours": {"Ca": "8 Ag at 3.38 Å and 8 Mg (4 at 3.73 and 4 at 3.77 Å)", "Mg1": "2 Ag at 2.77 Å (105° apart), 8 Mg (4 at 3.10 and 4 at 3.23 Å) and 2 Ca at 3.73 Å [distorted cuboctahedron]", "Mg2": "2 Ag at 2.77 Å (104° apart), 8 Mg (4 at 3.10, 2 at 3.19 and 2 at 3.23 Å) and 2 Ca at 3.77 Å", "Ag": "1 Ag at 2.69 Å, 4 Mg at 2.77 Å and 4 Ca at 3.38 Å"}, "lowest_mixture_of_other_formulas": [{"formula": "CaMg2Ag", "space_group": "Cmcm", "share_of_atoms": 0.571, "formation_energy_eV_per_atom": -0.213, "structure_is_from": "OQMD"}, {"formula": "Mg2Ag", "space_group": "Fd-3m", "share_of_atoms": 0.429, "formation_energy_eV_per_atom": -0.16, "structure_is_from": "Alexandria"}], "energy_above_that_mixture_meV_per_atom": 53}, "notes_on_the_results": {"notes": ["Another structure of this formula, one from Alexandria in space group P4_2/mnm, lies 42 meV per atom below the crystal. That structure has a formation energy of −0.180 eV per atom and 22.9 Å³ per atom, and is listed with 14 atoms in its primitive cell. On its own mesh of k-points, that structure's gap is zero in r²SCAN.", "No moments survive from a start with parallel spins."]}, "run_times": {"relaxation_and_ground_state": ["The learned potential PET-MAD, first guess at the structure, which DFT may not use (7 atoms): 17 s on 4 vCPUs (AMD EPYC).", "r²SCAN single point, 4 runs (7 atoms): from 11 s (224 k-points, light settings) to 22 s (72 k-points, spin-polarised) on 4 vCPUs (Intel Xeon), summing to 69 s.", "r²SCAN relaxation, 2 runs (7 atoms): 15 s (280 k-points, 7 steps) and 20 s (576 k-points, 9 steps) on 16 vCPUs (Intel Xeon).", "r²SCAN single point with band energies (7 atoms, 270 k-points, bands at 236 k-points): 4 s on 16 vCPUs (AMD EPYC).", "Together these used 16 vCPU-minutes."]}}